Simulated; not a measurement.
{"material": "amorphous SiO₂/largely crystalline HfO₂ with an oxide layer of 50% Ce and 50% Zr", "family": "dipole layers between amorphous silica and largely crystalline hafnia", "design": {"dopant": "Ce", "codopant": "Zr", "share": 50}, "added_cations_1e14_per_cm2": {"Ce": 3.63, "Zr": 3.63}, "method": "Learned potentials made this structure. NEP89 quenched the two films, and PET-MAD relaxed them, and then, with every mass set to 25 u, melted the middle of the stack at 5000 K, held it at 3200 K for 4.5 ps, cooled it to 1400 K in 9 ps and then to 100 K, and relaxed it. r²SCAN at 500 eV (PAW, Γ point, dipole correction) then relaxed it for up to 12 steps, towards 0.12 eV/Å. Atoms tagged 0 stayed where the potentials put them, and those tagged 2 moved as one body. The undoped stacks' and crystalline oxides' values were calculated beforehand in the DFT code, with the same PAW files. A threshold shift is the vacuum step of a blank, which is the same stack with a layer of HfO₂, less this stack's.", "check_against_measurements": "This method missed its check: for six elements, differences between mean shifts were 0.32 V off, where 0.25 was allowed and predicting no change gives 0.44. That supports a large change's direction, and not its size. The other quantities are unchecked. No measured shift was compared for Ce. No measured shift was compared for Zr.", "limits": "There is no silicon channel, gate metal or fixed charge, and the layer was put at the interface by hand. The potentials have no explicit long-range electrostatics. PET-MAD's energies favour large dipoles more than r²SCAN's do, so it probably exaggerates differences between layers. The slab's free faces can set its gap. The melt's height is fixed by an assumed volume for each oxide, which the added thickness mostly repeats.", "note": "This is one small glass. Its step scatters from glass to glass by 0.6 to 1.2 V, depending on the layer, so only the mean of many is a prediction. A state's shares are as the DFT code divides it among the atoms, and another division would give other shares.", "zero_of_the_shifts": "The blank only adds HfO₂ to HfO₂, which should shift nothing, yet its vacuum step lies 0.26 ± 0.05 V from that of the stack with no layer, for an unknown cause. So the zero of these shifts is unsure by about that much, and those from the blank were mostly more negative than the measured ones.", "threshold_shift_of_all_cells_V": {"mean": -0.404, "standard_error": 0.06, "cells": 124, "mean_from_the_stack_with_no_layer": -0.144}, "r2SCAN": {"vacuum_step_hafnia_less_silica_eV": -0.994, "slab_gap_eV": 1.696, "highest_filled_state_shares": {"O": 0.95, "Si": 0.0, "Hf": 0.05, "Zr": 0.0, "Ce": 0.0}, "lowest_empty_state_shares": {"O": 0.03, "Si": 0.0, "Hf": 0.0, "Zr": 0.0, "Ce": 0.97}, "threshold_shift_V": -0.296, "largest_force_left_eV_per_angstrom": 2.219, "dopants": {"Ce": {"effective_coordination_number": 4.84, "oxygen_bond_angstrom": 2.224, "share_of_its_oxygens_on_Si": 0.4, "share_of_its_oxygens_on_Hf": 0.55}, "Zr": {"effective_coordination_number": 5.42, "oxygen_bond_angstrom": 2.102, "share_of_its_oxygens_on_Si": 0.3, "share_of_its_oxygens_on_Hf": 0.7}}, "Si_O_Si_bridges": 42, "oxygens_on_one_Si": 12, "O_O_bonds": 0}, "structure_from_the_learned_potentials": {"cell_angstrom": [10.5, 10.5, 30.0], "elements": "O Si O Si O O O Si Si Si Si O O O O O O O Si O O O O O O O O Si Si O O O Si Si Si Si O O O O O Si O Si Si O O Si O O O Si Si Si O O Si O O O O O O O O O O Si Si O O Si O O O Hf Hf O O O O Hf Hf O O Hf O O O Hf Hf O Hf O O O O O O Hf Hf Hf O Hf Hf O O O O O O O O O Hf Hf Hf O O O O Hf Hf O O O Hf O O Hf O Hf Hf O Hf O O O O Hf O O O O O Zr O O O Zr O O O O O O O O O Ce O Ce Zr Ce Ce O Zr O", "tags": "000111001000100001110011001000101100001100001110000111111100111110111110122111221122221221111121112222111211111111122221222222111121212122122222111111111111111111111111", "positions_angstrom": [[5.39, 8.342, 6.134], [2.246, 3.444, 6.217], [2.34, 6.485, 8.202], [3.736, 8.166, 11.477], [9.103, 4.552, 11.209], [7.16, 1.857, 12.497], [1.194, 2.421, 5.5], [0.856, 8.887, 6.716], [8.927, 3.9, 9.737], [4.861, 2.137, 6.832], [2.404, 6.354, 6.572], [0.125, 1.775, 7.825], [9.476, 9.837, 10.942], [1.341, 10.381, 6.278], [5.27, 7.155, 8.449], [6.27, 3.005, 6.844], [5.158, 4.375, 8.692], [3.351, 3.529, 10.484], [2.603, 0.241, 12.977], [2.813, 0.429, 14.56], [3.773, 2.955, 5.925], [7.704, 4.504, 8.728], [8.678, 6.413, 18.347], [8.967, 4.217, 20.213], [3.962, 6.274, 6.204], [1.108, 8.76, 8.313], [2.645, 7.959, 10.308], [6.443, 4.4, 7.697], [5.823, 9.786, 6.747], [7.312, 9.922, 6.158], [7.115, 0.234, 10.411], [1.628, 7.661, 5.977], [3.741, 5.812, 13.675], [7.147, 1.76, 10.898], [0.986, 2.712, 8.805], [5.941, 8.342, 9.305], [6.418, 5.698, 6.705], [5.719, 9.681, 8.376], [3.423, 9.487, 12.373], [0.68, 5.701, 12.287], [4.353, 1.982, 8.383], [0.433, 1.247, 6.321], [5.031, 0.62, 6.274], [8.786, 10.09, 6.711], [10.342, 4.321, 12.312], [9.12, 0.416, 16.53], [8.545, 7.722, 15.97], [1.553, 7.498, 9.215], [9.752, 8.802, 6.448], [9.444, 0.815, 5.859], [1.853, 4.984, 5.882], [2.258, 2.583, 11.274], [10.374, 6.973, 11.676], [8.619, 6.252, 16.726], [3.802, 6.89, 12.461], [1.002, 3.207, 12.084], [10.342, 9.711, 12.339], [5.729, 2.536, 10.559], [0.121, 3.906, 9.452], [8.699, 10.322, 8.326], [5.166, 8.382, 10.727], [9.892, 5.395, 16.182], [3.713, 4.27, 13.166], [7.552, 8.332, 9.612], [1.59, 1.81, 10.001], [2.088, 3.343, 7.816], [0.226, 6.976, 10.043], [8.292, 9.791, 9.815], [4.598, 3.112, 9.53], [8.39, 2.399, 10.049], [8.866, 6.943, 12.315], [5.295, 6.881, 6.847], [1.112, 9.43, 18.95], [7.838, 0.668, 24.496], [7.51, 9.418, 22.683], [5.004, 6.02, 20.367], [4.918, 9.514, 20.338], [6.284, 0.698, 16.509], [10.279, 0.672, 24.445], [4.981, 9.424, 22.486], [8.823, 9.295, 18.604], [10.003, 2.537, 20.389], [1.148, 4.168, 22.971], [2.587, 4.166, 24.498], [5.028, 7.672, 24.445], [8.984, 5.918, 24.071], [0.804, 2.372, 18.852], [7.838, 4.168, 24.5], [2.261, 2.418, 22.684], [10.098, 9.452, 20.266], [2.516, 2.269, 15.78], [7.203, 5.653, 16.213], [6.061, 2.842, 16.705], [6.178, 0.623, 20.927], [2.588, 0.667, 24.498], [0.606, 8.287, 12.27], [6.287, 9.563, 18.726], [0.948, 7.648, 20.77], [7.51, 2.419, 22.684], [3.732, 5.917, 24.073], [3.733, 9.416, 24.071], [6.398, 4.169, 22.973], [0.916, 6.016, 18.614], [7.762, 0.61, 18.133], [7.47, 7.878, 19.171], [2.26, 9.418, 22.683], [3.268, 5.54, 19.637], [3.768, 7.788, 20.575], [8.89, 0.955, 19.853], [8.924, 7.679, 20.586], [2.742, 1.024, 17.247], [5.815, 4.182, 20.787], [3.356, 2.706, 19.385], [6.454, 4.747, 12.473], [5.092, 2.286, 20.342], [1.147, 0.668, 22.972], [8.984, 2.418, 24.073], [10.279, 4.173, 24.442], [10.233, 2.425, 22.487], [0.644, 2.187, 15.104], [7.839, 7.668, 24.497], [1.148, 7.668, 22.97], [8.983, 9.418, 24.072], [2.588, 7.666, 24.496], [10.232, 9.427, 22.486], [10.231, 5.926, 22.486], [2.356, 7.654, 19.177], [6.268, 7.751, 20.85], [5.888, 6.628, 18.602], [2.04, 4.108, 18.907], [2.26, 5.916, 22.683], [2.214, 0.728, 19.218], [6.397, 7.668, 22.972], [3.585, 9.428, 18.649], [6.397, 0.667, 22.971], [0.974, 4.228, 20.762], [7.51, 5.917, 22.685], [10.279, 7.673, 24.442], [8.094, 2.648, 17.286], [3.733, 2.417, 24.073], [4.983, 2.423, 22.489], [5.028, 4.172, 24.444], [5.029, 0.669, 24.444], [4.981, 5.926, 22.488], [7.017, 3.315, 14.898], [9.762, 9.239, 15.661], [2.051, 4.04, 16.838], [5.107, 5.955, 14.591], [3.176, 1.634, 12.244], [5.1, 6.219, 16.688], [4.943, 4.339, 17.288], [3.118, 6.884, 17.318], [3.676, 0.599, 20.582], [2.468, 6.038, 14.658], [0.832, 0.67, 20.85], [5.375, 8.252, 16.152], [6.103, 1.984, 18.66], [0.794, 8.089, 16.119], [4.498, 2.44, 15.321], [4.574, 9.958, 16.642], [9.458, 4.135, 13.652], [7.602, 5.722, 13.697], [10.008, 5.916, 20.23], [9.236, 2.713, 15.499], [5.425, 2.972, 13.27], [9.545, 9.788, 13.747], [1.416, 6.182, 16.308], [1.063, 0.275, 12.436]]}, "structure_after_r2SCAN": {"cell_angstrom": [10.5, 10.5, 30.0], "elements": "O Si O Si O O O Si Si Si Si O O O O O O O Si O O O O O O O O Si Si O O O Si Si Si Si O O O O O Si O Si Si O O Si O O O Si Si Si O O Si O O O O O O O O O O Si Si O O Si O O O Hf Hf O O O O Hf Hf O O Hf O O O Hf Hf O Hf O O O O O O Hf Hf Hf O Hf Hf O O O O O O O O O Hf Hf Hf O O O O Hf Hf O O O Hf O O Hf O Hf Hf O Hf O O O O Hf O O O O O Zr O O O Zr O O O O O O O O O Ce O Ce Zr Ce Ce O Zr O", "tags": "000111001000100001110011001000101100001100001110000111111100111110111110122111221122221221111121112222111211111111122221222222111121212122122222111111111111111111111111", "positions_angstrom": [[5.39, 8.342, 6.134], [2.246, 3.444, 6.217], [2.34, 6.485, 8.202], [3.726, 8.222, 11.364], [9.099, 4.477, 11.239], [7.262, 1.897, 12.38], [1.194, 2.421, 5.5], [0.856, 8.887, 6.716], [8.937, 3.888, 9.725], [4.861, 2.137, 6.832], [2.404, 6.354, 6.572], [0.125, 1.775, 7.825], [9.57, 9.816, 10.89], [1.341, 10.381, 6.278], [5.27, 7.155, 8.449], [6.27, 3.005, 6.844], [5.158, 4.375, 8.692], [3.442, 3.507, 10.541], [2.691, 0.236, 13.025], [3.199, 0.436, 14.513], [3.773, 2.955, 5.925], [7.704, 4.504, 8.728], [8.542, 6.901, 18.136], [8.99, 5.037, 19.896], [3.962, 6.274, 6.204], [1.108, 8.76, 8.313], [2.632, 8.14, 10.205], [6.443, 4.4, 7.697], [5.823, 9.786, 6.747], [7.312, 9.922, 6.158], [7.176, 0.172, 10.415], [1.628, 7.661, 5.977], [3.888, 6.152, 13.541], [7.238, 1.712, 10.794], [0.986, 2.712, 8.805], [5.941, 8.342, 9.305], [6.418, 5.698, 6.705], [5.719, 9.681, 8.376], [3.427, 9.455, 12.351], [0.703, 5.734, 12.274], [4.353, 1.982, 8.383], [0.433, 1.247, 6.321], [5.031, 0.62, 6.274], [8.786, 10.09, 6.711], [10.406, 4.329, 12.299], [9.502, 1.407, 16.217], [8.054, 8.351, 16.16], [1.553, 7.498, 9.215], [9.752, 8.802, 6.448], [9.444, 0.815, 5.859], [1.853, 4.984, 5.882], [2.299, 2.551, 11.247], [10.402, 7.007, 11.673], [8.42, 6.772, 16.52], [3.693, 6.788, 12.086], [1.06, 3.233, 12.011], [10.32, 9.763, 12.378], [5.806, 2.464, 10.459], [0.121, 3.906, 9.452], [8.699, 10.322, 8.326], [5.194, 8.448, 10.718], [9.777, 6.203, 15.82], [3.643, 4.574, 13.553], [7.566, 8.297, 9.585], [1.643, 1.804, 9.966], [2.088, 3.343, 7.816], [0.26, 6.986, 10.063], [8.347, 9.735, 9.804], [4.635, 3.097, 9.518], [8.447, 2.36, 9.934], [8.854, 6.948, 12.158], [5.295, 6.881, 6.847], [1.103, 10.375, 18.438], [7.903, 1.604, 23.973], [7.575, 10.354, 22.16], [5.028, 6.94, 19.857], [4.972, 10.432, 19.829], [6.757, 1.255, 15.985], [10.344, 1.608, 23.922], [5.046, 10.36, 21.964], [8.834, 10.136, 17.885], [10.008, 3.36, 19.906], [1.213, 5.103, 22.449], [2.652, 5.102, 23.975], [5.094, 8.608, 23.922], [9.049, 6.854, 23.549], [0.695, 3.294, 18.248], [7.903, 5.103, 23.977], [2.326, 3.353, 22.161], [10.118, 10.39, 19.77], [3.026, 3.687, 15.533], [7.147, 5.878, 16.022], [6.271, 3.839, 16.229], [6.247, 1.578, 20.373], [2.653, 1.602, 23.975], [0.542, 8.304, 12.386], [6.324, 10.418, 18.262], [0.966, 8.59, 20.304], [7.575, 3.355, 22.162], [3.798, 6.853, 23.55], [3.798, 10.352, 23.549], [6.463, 5.105, 22.45], [0.833, 6.95, 18.18], [7.76, 1.477, 17.672], [7.483, 8.697, 18.496], [2.325, 10.354, 22.16], [3.275, 6.479, 19.149], [3.818, 8.721, 20.106], [8.958, 1.686, 19.464], [8.932, 8.656, 19.949], [3.035, 2.154, 16.886], [5.844, 5.101, 20.229], [3.286, 3.685, 19.065], [6.216, 4.804, 12.137], [5.106, 3.206, 19.824], [1.212, 1.604, 22.449], [9.049, 3.354, 23.55], [10.344, 5.109, 23.919], [10.298, 3.361, 21.965], [1.312, 2.923, 14.858], [7.904, 8.603, 23.974], [1.213, 8.604, 22.447], [9.048, 10.353, 23.549], [2.653, 8.602, 23.973], [10.297, 10.363, 21.963], [10.297, 6.862, 21.964], [2.357, 8.643, 18.769], [6.335, 8.605, 20.256], [5.796, 7.408, 17.989], [1.999, 5.066, 18.57], [2.325, 6.852, 22.16], [2.303, 1.638, 18.683], [6.463, 8.604, 22.449], [3.595, 10.369, 18.177], [6.462, 1.603, 22.448], [0.967, 5.121, 20.292], [7.576, 6.853, 22.163], [10.344, 8.609, 23.92], [8.207, 3.482, 17.095], [3.798, 3.353, 23.551], [5.048, 3.359, 21.966], [5.093, 5.108, 23.922], [5.094, 1.605, 23.921], [5.047, 6.862, 21.965], [7.06, 3.844, 14.363], [9.364, 9.926, 15.639], [1.74, 5.024, 16.503], [5.36, 6.56, 14.141], [3.209, 1.615, 12.213], [4.808, 7.129, 16.168], [4.533, 4.985, 16.323], [2.971, 7.813, 16.959], [3.752, 1.532, 20.067], [2.87, 6.797, 14.644], [0.906, 1.636, 20.337], [5.126, 9.025, 15.7], [5.93, 2.806, 18.0], [0.489, 8.872, 15.716], [4.862, 2.694, 15.063], [4.621, 10.996, 16.07], [9.604, 4.212, 13.674], [7.58, 5.67, 13.398], [9.947, 6.796, 19.799], [10.127, 3.55, 15.914], [5.526, 2.988, 12.98], [9.314, 9.987, 13.625], [1.3, 7.086, 15.987], [1.104, 0.254, 12.605]]}, "run_times": ["melt and quench of 2 cells with the learned potential PET-MAD, 64 runs (168 atoms): 3,961 to 6,236 s each on 4 vCPUs (AMD EPYC, Intel Xeon).", "r²SCAN relaxation, 126 runs (168 atoms): 419 to 7,261 s each on 16 vCPUs (AMD EPYC, Intel Xeon).", "HSE06 single point, 4 runs (168 atoms): 572 to 2,660 s each on 16 vCPUs (AMD EPYC, Intel Xeon).", "r²SCAN relaxation, with no result as it passed its time limit: 21,604 s on 16 vCPUs (AMD EPYC)."]}